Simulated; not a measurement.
{"formula": "RbInUBr6", "space_group": "P-31c", "property": "magnetic ordering temperature, exchange couplings and magnons", "method": {"name": "r²SCAN+U (U = 1 eV on uranium) fit to collinear orders' energies, with a classical Monte Carlo", "program": "The DFT code and UppASD 6.0.2", "known_error": "Our tests had too few crystals with such spins to give its error."}, "notes": ["These values belong to the calculated collinear order, which may well not be the real one, and another order would have others.", "The couplings are from the energies of collinear orders, with the relaxed crystal held. 9 runs were made, in cells of up to 36 atoms. The k-meshes have 9 to 18 points.", "The Curie–Weiss temperature is much rougher than an ordering temperature, and can have the wrong sign where couplings compete.", "With the same couplings, quantum spins S would have mean-field and Curie–Weiss temperatures (S + 1)/S times as large as these classical ones.", "With a U the couplings and magnons may still be too strong. Classical spins order too low, which can hide that in the temperature.", "The remaining notes are on the crystal's structure and ground state.", "The ground state's moments on uranium are the spins alone, without the orbital moments that spin–orbit coupling brings. The real moments on uranium, and their order, may be quite different, or they may vanish.", "In our tests on UO₂, CeO₂ and CeF₃, the gap in r²SCAN+U was about 1 to 3 eV too narrow (against the measured gaps in Chen and Kaltsoyannis, J. Phys. Chem. C 126, 11426, 2022; Lukens et al., Chemical Science, 2023; and Itoh et al., Journal of Luminescence, 2009).", "With spin–orbit coupling a gap in r²SCAN+U is usually too narrow, so it needn't be nearer the real one than the gap without.", "r²SCAN+U can choose the wrong magnetic order, or give one to a crystal that really has none."], "caution": "Some of these results are doubtful; see the notes after them.", "structure": {"cell": {"a": 8.071, "c": 13.545}, "sites": [["Rb", "2b", 0, 0, 0], ["In", "2c", "1/3", "2/3", 0.25], ["U", "2d", "2/3", "1/3", 0.25], ["Br", "12i", 0.0442, 0.3901, 0.6309]], "relaxed_in": "r²SCAN+U (U = 1 eV on uranium)", "starting_structure": "a calculated one from the Alexandria database"}, "values": {"curie_temperature_K": null}, "ground_state": {"method": "r²SCAN+U", "program": "dft", "energy_above_hull_meV_per_atom": 65, "magnetic_order": "ferromagnetic", "kind_of_order_is_decided_in_this_method": false}, "notes_on_the_results": {"notes": ["The fit is too poor for any of the figures below to be given as a value. Such a misfit comes from couplings of more than two spins, from orbitals that are filled differently in different orders, or from longer couplings than could be fitted.", "They are fitted to E = −Σ J e·e over pairs of unit vectors, so a positive J favours parallel spins. There are 2 couplings, out to 8.2 Å, which take in those of longer bonds. Of the couplings, 1 is too small to tell from none, and taken as none. The fit misses the energies by 0.00 meV per spin, where those energies span 0.06 meV per spin. The spins are U 2.0 μB, by the orders' net moments. Spin–orbit coupling is left out, and the functional describes the f moments of U badly, so what follows may be far from the truth.", "The chief couplings in meV, each with the first atom's number of such neighbours: U–U −0.01 (6 at 8.07 Å).", "All of one atom's couplings add up to: U −0.08 meV.", "Cooled in UppASD, the model ends in a spiral or canted state, 0.06 meV per spin below this order. In that state the U–U pairs at 8.07 Å that are parallel in this order have a mean cosine of −0.50.", "In a classical Monte Carlo (UppASD) the cooled state orders at 0.05 K, against 0.15 K in mean field. That state isn't the collinear order that was calculated. In one direction its order has next to no stiffness, since its layers or chains are hardly coupled or since couplings cancel, and a lone layer or chain of such spins never quite orders. So the Monte Carlo's figure is only an estimate: the temperature at which the order spreads across the finite sample that was simulated, or across one of its layers. Whether and where the real crystal orders would depend on its anisotropy and on quantum fluctuations, which are left out. The Curie–Weiss temperature is −0.30 K for these classical spins.", "The remaining notes are on the crystal's structure and ground state.", "The magnetic order is undecided, since the lowest states are too close to rank with confidence. The spins lie 8.1 Å or more apart and hardly couple, so they would be paramagnetic at all but the lowest temperatures."]}, "run_times": {"this_property": ["r²SCAN+U single point, 2 runs (18 atoms, 18 k-points, spin-polarised): 48 to 85 s each on 4 vCPUs (Intel Xeon).", "r²SCAN+U single point, 7 runs (36 atoms, spin-polarised): from 41 s to 77 s (both of those: 12 k-points) on 16 vCPUs (Intel Xeon), summing to 6.0 min.", "UppASD, classical Heisenberg Monte Carlo temperature scan with the model's ground state (2 spins and 6 couplings per cell, supercells of some thousands of spins): 49 s on 16 vCPUs (Intel Xeon).", "Together these used 2.0 vCPU-hours."]}}